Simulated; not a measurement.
{"formula": "Fe3P", "space_group": "I-4", "property": "relaxed structure and ground state", "method": {"name": "optB88-vdW", "program": "VASP 6.6.1", "in_general": "The crystal is relaxed with density functional theory in VASP, a plane-wave PAW code, using optB88-vdW, a nonlocal van der Waals functional, with spin. DFT starts from a learned potential's guess (PET-MAD or PET-OMat) where that lies near the starting structure, and from the starting structure too where the guess goes far. A few collinear magnetic orders are tried wherever a moment survives, and the relaxation keeps the starting symmetry unless such an order lowers it. All this is at 0 K, for perfectly ordered crystals, without zero-point energy, spin–orbit coupling or a Hubbard U. VASP gives the energies, forces and stresses, and our own optimiser moves the atoms and the cell, with the stress corrected for the finite cutoff.", "caveats": ["This functional's exchange is a GGA's, which makes a magnetic insulator's gap far too narrow, or closes it. In our test rev-vdW-DF2 gave NiCl₂ 1.0 eV, where HSE06 gave 4.2."]}, "notes": ["This functional's exchange is a GGA's, which makes a magnetic insulator's gap far too narrow, or closes it. In our test rev-vdW-DF2 gave NiCl₂ 1.0 eV, where HSE06 gave 4.2."], "structure": {"cell": {"a": 9.049, "c": 4.374}, "sites": [["Fe", "8g", 0.0315, 0.1374, 0.2401], ["Fe", "8g", 0.0779, 0.6057, 0.0178], ["Fe", "8g", 0.1693, 0.7202, 0.49], ["P", "8g", 0.0455, 0.2098, 0.7442]], "relaxed_in": "optB88-vdW", "starting_structure": "a calculated one from the Materials Project", "before_relaxation": {"space_group": "I-4", "cell": {"a": 9.099, "c": 4.389}, "sites": [["Fe", "8g", 0.0269, 0.1384, 0.2481], ["Fe", "8g", 0.0817, 0.6032, 0.0112], ["Fe", "8g", 0.1709, 0.717, 0.4893], ["P", "8g", 0.0425, 0.2062, 0.7467]]}}, "values": {"volume_Å3_per_atom": 11.19, "density_g_per_cm3": 7.36, "formation_energy_eV_per_atom": -0.314, "band_gap_eV": 0.0, "magnetic_order": "ferromagnetic", "net_spin_moment_μB_per_formula_unit": 5.6, "largest_atomic_spin_moment_μB": 2.18}, "notes_on_the_results": {"notes": ["Relaxed Fe₃P: space group I-4, 16 atoms in the primitive cell, 11.19 Å³ per atom, 7.36 g/cm³", "Neighbours: Fe1 has 4 P at 2.27 to 2.34 Å and 10 Fe at 2.48 to 2.90 Å. Fe2 has 2 P at 2.30 and 2.34 Å and 12 Fe at 2.38 to 2.88 Å. Fe3 has 3 P (1 at 2.25, 1 at 2.33 and 1 at 2.38 Å) and 10 Fe at 2.45 to 2.80 Å. P has 9 Fe at 2.25 to 2.38 Å.", "Formation energy: −0.314 eV per atom, from ferromagnetic bcc Fe (space group Im-3m) and black P (space group Cmce; measured enthalpies usually start from red P or else from white P, which lies higher).", "Magnetism: ferromagnetic, with a net moment of 5.60 μB per formula unit (μ₀M = 1.457 T). The moments within atomic spheres, whose radii are about 0.4 of each atom's shortest bond and so grow with it, are Fe1 1.55, Fe2 2.18, Fe3 1.95, P −0.08 μB.", "This is the lowest state found from 25 collinear starts. On the structure relaxed from parallel spins, rougher runs with fewer k-points give the states these energies in meV per Fe, by the share of pairs that are opposed: parallel, 0; none of Fe2–Fe2 at 2.38 Å, none of Fe2–Fe3 at 2.45 Å, none of Fe1–Fe3 at 2.48 Å, all at 2.55 Å and none of Fe2–Fe2 at 2.64 Å, +46; none of Fe2–Fe2 at 2.38 Å, all of Fe2–Fe3 at 2.45 Å, none of Fe1–Fe3 at 2.48 Å, none at 2.55 Å and none of Fe2–Fe2 at 2.64 Å, +74; all of Fe2–Fe2 at 2.38 Å, half of Fe2–Fe3 at 2.45 Å, none of Fe1–Fe3 at 2.48 Å, half at 2.55 Å and half of Fe2–Fe2 at 2.64 Å (1.0 to 2.0 μB on Fe), +129. With each relaxed and with the full k-points, the best other state lies 38 meV per Fe higher. The list leaves out further states, from +82 up.", "Band gap (optB88-vdW): none, so it is a metal. The density of states at the Fermi level, averaged over about 0.1 eV, is 0.79 per eV per atom. Its spin polarisation is 29%, in favour of the minority spin."]}, "run_times": {"this_calculation": ["VASP, optB88-vdW single point, 29 runs: from 64 s (16 atoms, 24 k-points, spin-polarised, light settings) to 85 min (32 atoms, 160 k-points, spin-polarised) on 32 vCPUs, summing to 6.7 h.", "The learned potential PET-OMat, finite-difference Hessian to precondition DFT's relaxation, 3 runs: from 15 s (16 atoms) to 19 s (32 atoms) on 4 vCPUs (AMD EPYC), summing to 51 s.", "VASP, optB88-vdW relaxation, 2 runs (spin-polarised, 5 steps): 22 min (16 atoms, 160 k-points) and 58 min (32 atoms, 72 k-points) on 32 vCPUs (AMD EPYC).", "VASP, optB88-vdW relaxation, unfinished (32 atoms, 72 k-points, spin-polarised): 10 h on 32 vCPUs (AMD EPYC).", "VASP, optB88-vdW single point with band energies (16 atoms, 320 k-points, bands at 101 k-points, spin-polarised): 10 min on 32 vCPUs (Intel Xeon).", "Together these used 583 vCPU-hours."]}}